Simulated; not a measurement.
{"formula": "La2ScCrS6", "space_group": "P2_1/c", "property": "refractive index and optical absorption", "method": {"name": "r²SCAN by independent particles, moved to HSE06's gap, without excitons, local fields, phonons or spin–orbit coupling", "program": "dft", "known_error": "We have no test on magnets, and in our tests on 54 other crystals with direct gaps over 1.2 eV, it missed the refractive index measured below the gap by 3% on average."}, "notes": ["In a magnet one shift for all transitions is crude, and those within an ion's own shell, which colour many such crystals, are missing. r²SCAN misplaces the f levels of La, so the transitions from or to them are unreliable.", "HSE06 can open a false gap in a magnetic chalcogenide, pnictide or intermetallic compound of V, Cr, Fe, Co or Ni that is really a metal, or make a real gap far too wide: in one of our tests three times the measured one.", "The onsets share the error of HSE06's gap. In our tests on 44 magnetic insulators of 3d metals, HSE06 missed the measured gap, mostly an edge of absorption, by 0.7 eV on average, and was usually too wide.", "The remaining notes are on the crystal's structure and ground state.", "r²SCAN can choose the wrong magnetic order, or give one to a crystal that really has none."], "caution": "Some of these results are doubtful; see the notes after them.", "values": {"refractive_index_at_long_wavelengths": 2.75, "electronic_permittivity": 7.54, "refractive_index_at_589_nm": 3.13, "refractive_index_at_589_nm_by_polarisation": {"at 17° from a": 3.05, "at 51° from c": 3.11, "along b": 3.24}, "birefringence_at_long_wavelengths": 0.068, "birefringence_at_589_nm": 0.182, "abbe_number": null, "onset_of_direct_absorption_at_1_per_μm_eV": 2.18, "onset_above_band_gap_eV": 0.14, "onset_of_direct_absorption_at_10_per_μm_eV": 2.81, "direct_absorption_at_589_nm_per_μm": 0.25, "efficiency_of_an_ideal_solar_cell_0.5_μm_thick_by_direct_absorption_percent": 18.2}, "structure": {"cell": {"a": 6.489, "b": 7.056, "c": 11.411, "beta": 124.03}, "sites": [["La", "4e", 0.2829, 0.0917, 0.7513], ["Sc", "2a", 0, 0, 0], ["Cr", "2d", 0.5, 0, 0.5], ["S", "4e", 0.1537, 0.021, 0.2576], ["S", "4e", 0.2425, 0.6856, 0.0504], ["S", "4e", 0.3735, 0.199, 0.0516]], "relaxed_in": "r²SCAN", "starting_structure": "a calculated one from the Alexandria database"}, "ground_state": {"method": "r²SCAN", "program": "dft", "energy_above_hull_meV_per_atom": 13, "magnetic_order": "antiferromagnetic"}, "notes_on_the_results": {"notes": ["Every transition is moved up by 0.64 eV, which makes the least direct gap 2.04 eV, as in HSE06. That is also its band gap.", "The transition across r²SCAN's least direct gap, at Γ, is weak: its Kane energy 2|p|²/m is 0.16 eV, as a mean over polarisations. The first transition at that point whose mean Kane energy is 1 eV or more lies 0.15 eV higher.", "The polarisations' onsets lie close together: their spread, from where one reaches 1 per μm to where all do, is 0.05 eV.", "Up to 9 eV, the mean ε₂, smoothed, has a peak of 8.8 at 4.7 eV.", "Light of 589 nm lies above the direct gap, so the index there is the real part of a complex one, which we haven't tested and which can change fast with the wavelength. The mean index rises by 0.2051 from 656 to 486 nm, for an Abbe number of 10.4, which doesn't count, since the crystal absorbs at or near those wavelengths.", "Sunlight (AM1.5G) offers 13.7 mA/cm² above the band gap of 2.04 eV, of which a film 500 nm thick on a mirror, with no reflection at its front, absorbs 11.4. With only the radiative loss of a perfect absorber with that gap, a film's efficiency would be 18.2%.", "The remaining notes are on the crystal's structure and ground state.", "Without a U, the gap in r²SCAN of a compound with moments on an open d shell can be several times too narrow."]}, "run_times": {"this_property": ["HSE06 single point with band energies (20 atoms, 24 k-points, bands at 5 k-points, spin-polarised): 1.7 min on 16 vCPUs (AMD EPYC).", "r²SCAN single point with independent-particle optics, 2 runs (20 atoms, 96 k-points, spin-polarised): 85 s (1 k-point for the optics, 97 empty bands) and 49 min (150 empty bands) on 16 vCPUs (AMD EPYC).", "Together these used 14 vCPU-hours."]}}